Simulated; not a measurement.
{"formula": "Hf2RuB2", "space_group": "P4/mbm", "property": "electric field gradients and quadrupole couplings", "method": {"name": "r²SCAN", "program": "dft", "known_error": "In our tests on 74 crystals, none a known magnet or with a U, 83 quadrupole couplings lay typically 10% from the measured ones, but small ones can be far off, and in four salts with nearly degenerate d orbitals Fe's Mössbauer splittings were mostly 1.6 to 3 times too large."}, "notes": ["The gradients are for atoms at rest. Vzz is the tensor's principal value of largest size. A coupling is the size of eQVzz/h, for the isotope's tabulated quadrupole moment Q (Stone, IAEA, INDC(NDS)-0833, 2021).", "Spin–orbit coupling is left out, which can move the gradients at and beside Hf. In our tests it moved some heavy elements' by next to nothing, and Bi's in Bi₂Se₃ by over half.", "The gradients are those of the magnetic state, whose order, uneven filling of the orbitals or slight distortion can give a site a gradient or an asymmetry that the structure's symmetry forbids. Where it makes a site's atoms differ, the largest is given. An NQR line leaves out the hyperfine field of that order, which would split it."], "caution": "Some of these results are doubtful; see the notes after them.", "values": {"sites": {"Hf": {"Vzz_1e21_V_per_m2": -8.62, "asymmetry": 0.01, "isotope": "177Hf", "quadrupole_coupling_size_MHz": 702, "highest_NQR_line_MHz": 151}, "Ru": {"Vzz_1e21_V_per_m2": 9.8, "asymmetry": 0.0, "isotope": "101Ru", "quadrupole_coupling_size_MHz": 109, "highest_NQR_line_MHz": 32.7}, "B": {"Vzz_1e21_V_per_m2": -0.29, "asymmetry": 0.58, "Vzz_axis": "along c", "isotope": "11B", "quadrupole_coupling_size_MHz": 0.281, "highest_NQR_line_MHz": 0.148}}}, "structure": {"cell": {"a": 6.113, "c": 3.409}, "sites": [["Hf", "4g", 0.1803, 0.6803, 0], ["Ru", "2b", 0, 0, 0.5], ["B", "4h", 0.3928, 0.8928, 0.5]], "relaxed_in": "r²SCAN", "starting_structure": "a calculated one from the Alexandria database"}, "ground_state": {"method": "r²SCAN", "program": "dft", "energy_above_hull_meV_per_atom": 83, "magnetic_order": "ferromagnetic", "kind_of_order_is_decided_in_this_method": false}, "notes_on_the_results": {"notes": ["By Löwdin's projections, B's p orbital along the axis of Vzz holds 0.94 electrons, and the two across it 0.90 each on average. These counts move charge from anions to cations, so they compare only between sites with like neighbours, and to about 0.03 electron. In our tests an imbalance of under 0.2 electron followed the gradient poorly.", "At Hf and Ru, a coarser mesh of k-points may change the gradient by up to a quarter, or by 0.04 × 10²¹ V/m² where it is small.", "The remaining notes are on the crystal's structure and ground state.", "The magnetic order is undecided, since the lowest states are too close to rank with confidence. DFT often gives a metal weak moments that the real one lacks, so this one's may not be real."]}, "run_times": {"this_property": ["r²SCAN single point with electric field gradients, 2 runs (10 atoms, spin-polarised): 47 s (1,440 k-points) and 1.8 min (3,146 k-points) on 16 vCPUs (Intel Xeon).", "r²SCAN single point (10 atoms, 640 k-points, spin-polarised): 2.2 min on 4 vCPUs (Intel Xeon).", "Together these used 50 vCPU-minutes."]}}